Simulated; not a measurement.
{"formula": "Cs2K3CuAs2", "space_group": "P6_3/mmc", "property": "orbital make-up of the electronic states", "method": {"name": "r²SCAN+rVV10, with Löwdin's projections of the states", "program": "our DFT code", "known_error": "In our tests on 61 crystals, our DFT code and VASP agreed within 0.05 eV on a centre and 1 point on a share nine times in ten, but another choice of orbitals often changes a share by 10 to 60% of itself, and typically moves a centre by 0.1 eV, or by 0.3 for an early metal's d and 0.7 for a metal's p."}, "notes": ["Our DFT code projects the states on free atoms' orbitals, made orthogonal by Löwdin's method, and our own script averages over energy, so counts and shares are approximate.", "A shell's centre is the mean energy of the middle 80% of its filled states, over all its element's atoms, and its marks are the means around their 10% and 90% points. Its count includes its share of the bonds, so a formally empty shell has one too.", "The shares of the highest filled and the lowest empty state are means over any states that are degenerate with them. Those within 0.3 eV can differ, since a flatter band nearby can outweigh that state.", "The empty d shell of Cs isn't projected on, so the other atoms' shares take in part of that weight.", "These states are calculated without spin–orbit coupling, which would split Cs 5p."], "caution": "Some of these results are doubtful; see the notes after them.", "values": {"filled_shells": {"Cs 5p": {"electrons_per_atom": 6.0, "centre_eV": -10.09, "lower_mark_eV": -10.6, "upper_mark_eV": -9.5}, "K 3p": {"electrons_per_atom": 6.0, "centre_eV": -15.19, "lower_mark_eV": -15.5, "upper_mark_eV": -15.0}, "Cu 3d": {"electrons_per_atom": 9.8, "centre_eV": -2.15, "lower_mark_eV": -2.7, "upper_mark_eV": -1.4}, "As 4s": {"electrons_per_atom": 1.8, "centre_eV": -9.35, "lower_mark_eV": -10.3, "upper_mark_eV": -8.0}, "As 4p": {"electrons_per_atom": 4.7, "centre_eV": -1.16, "lower_mark_eV": -2.8, "upper_mark_eV": -0.2}}, "shares_within_0.3_eV_of_the_valence_band_top_percent": {"As 4p": 74, "Cu 3d": 16, "the rest": 10}, "shares_within_0.3_eV_of_the_conduction_band_bottom_percent": {"As 4s": 15, "As 4p": 7, "Cu 3d": 4, "the rest": 74}, "shares_of_the_highest_filled_state_percent": {"As 4p": 79, "Cu 3d": 15, "the rest": 6}, "shares_of_the_lowest_empty_state_percent": {"As 4s": 17, "Cu 3d": 5, "the rest": 78}}, "structure": {"cell": {"a": 5.764, "c": 20.031}, "sites": [["Cs", "4f", "1/3", "2/3", 0.0506], ["K", "2c", "1/3", "2/3", 0.25], ["K", "4e", 0, 0, 0.1564], ["Cu", "2d", "1/3", "2/3", 0.75], ["As", "4f", "1/3", "2/3", 0.6354]], "relaxed_in": "r²SCAN+rVV10", "starting_structure": "a calculated one, made by putting other elements into a structure from the Materials Project or the Crystallography Open Database and relaxing it with the learned potential PET-OMat"}, "ground_state": {"method": "r²SCAN+rVV10", "program": "our DFT code", "energy_above_hull_meV_per_atom": 10, "magnetic_order": "none"}, "notes_on_the_results": {"notes": ["Energies are from the valence-band top, and states are counted down to −12 eV, or −17 for Cs 5p, K 3p, As 4s and As 4p. A shell may have gaps between its marks, so its centre is a mean and needn't be a level. Weight in a distant band can pull a mark far out, and the centre too.", "The highest energy at which Cs 5p holds most of the states is −9.70 eV, with no empty range between that and the next filled states. The highest energy at which K 3p holds most of the states is −14.95 eV, and the next band begins 4.20 eV above that.", "The rest of the states lies in shells that aren't named, such as most elements' outer s, or in no orbital, as between the atoms. At the conduction-band bottom it is so large that the named shells are a poor description. Most metals' empty p shells aren't projected on, so their neighbours' counts and shares take in part of that weight.", "The remaining notes are on the crystal's structure and ground state.", "In r²SCAN+rVV10, a gap as narrow as this crystal's is often half the real one, or less."]}, "run_times": {"this_property": ["Our DFT code, r²SCAN+rVV10 single point with density of states (16 atoms, 108 k-points, 363-point k-mesh for the density of states): 35 s on 16 vCPUs (Intel Xeon)."]}}